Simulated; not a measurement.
{"material": "amorphous SiO₂/largely crystalline HfO₂ with an oxide layer of 75% Yb and 25% Sr", "family": "dipole layers between amorphous silica and largely crystalline hafnia", "design": {"dopant": "Yb", "codopant": "Sr", "share": 25}, "added_cations_1e14_per_cm2": {"Sr": 1.81, "Yb": 5.44}, "method": "Learned potentials made this structure. NEP89 quenched the two films, and PET-MAD relaxed them, and then, with every mass set to 25 u, melted the middle of the stack at 5000 K, held it at 3200 K for 4.5 ps, cooled it to 1400 K in 9 ps and then to 100 K, and relaxed it. r²SCAN in VASP at 420 eV (PAW, Γ point, dipole correction) then relaxed it for up to 12 steps, towards 0.12 eV/Å. Atoms tagged 0 stayed where the potentials put them, and those tagged 2 moved as one body. A threshold shift is the vacuum step of a blank, which is the same stack with a layer of HfO₂, less this stack's. The learned potential is poor for open 4f shells, so it melted Lu in place of Yb, and only the DFT relaxation tells the two apart. There Yb is trivalent, with its 4f electrons held in the core, so their levels are left out of the gap. Our DFT code has no PAW file of Eu, Gd or Yb with 4f in the core, so VASP calculated these cells. The undoped ones are our DFT code's.", "check_against_measurements": "This method missed its check: for six elements, differences between mean shifts were 0.32 V off, where 0.25 was allowed and predicting no change gives 0.44. That supports a large change's direction, and not its size. The other quantities are unchecked. Measured with Sr alone, in other stacks: the most negative of five caps of unknown dose (Kirsch et al., Applied Physics Letters, 2008), whose shifts were 0.25 to 0.6 V in size (Sivasubramani et al., VLSI Symposium 2007). No measured shift was compared for Yb.", "limits": "There is no silicon channel, gate metal or fixed charge, and the layer was put at the interface by hand. The potentials have no explicit long-range electrostatics. PET-MAD's energies favour large dipoles more than r²SCAN's do, so it probably exaggerates differences between layers. The slab's free faces can set its gap. The melt's height is fixed by an assumed volume for each oxide, which the added thickness mostly repeats.", "note": "This is one small glass. Its step scatters from glass to glass by 0.6 to 1.2 V, depending on the layer, so only the mean of many is a prediction. A state's shares are of its weight inside VASP's PAW spheres, and another division would give other shares.", "zero_of_the_shifts": "The blank only adds HfO₂ to HfO₂, which should shift nothing, yet its vacuum step lies 0.26 ± 0.05 V from that of the stack with no layer, for an unknown cause. So the zero of these shifts is unsure by about that much, and those from the blank were mostly more negative than the measured ones.", "threshold_shift_of_all_cells_V": {"mean": -0.468, "standard_error": 0.078, "cells": 127, "mean_from_the_stack_with_no_layer": -0.205}, "r2SCAN": {"vacuum_step_hafnia_less_silica_eV": 0.235, "slab_gap_eV": 2.014, "highest_filled_state_shares": {"O": 0.93, "Si": 0.0, "Hf": 0.02, "Yb": 0.04, "Sr": 0.0}, "lowest_empty_state_shares": {"O": 0.63, "Si": 0.35, "Hf": 0.0, "Yb": 0.02, "Sr": 0.0}, "threshold_shift_V": -1.728, "largest_force_left_eV_per_angstrom": 0.301, "dopants": {"Sr": {"effective_coordination_number": 3.66, "oxygen_bond_angstrom": 2.457, "share_of_its_oxygens_on_Si": 0.75, "share_of_its_oxygens_on_Hf": 0.38}, "Yb": {"effective_coordination_number": 5.78, "oxygen_bond_angstrom": 2.211, "share_of_its_oxygens_on_Si": 0.26, "share_of_its_oxygens_on_Hf": 0.76}}, "Si_O_Si_bridges": 41, "oxygens_on_one_Si": 13, "O_O_bonds": 0}, "HSE06_on_that_structure": {"slab_gap_eV": 3.066}, "structure_from_the_learned_potentials": {"cell_angstrom": [10.5, 10.5, 29.0], "elements": "O Si Si O O Si Si O O Si O O Si O O O O O Si O O O O O O O O O Si O O Si O O O Si Si O O O Si O O O Si O O Si O O Si Si Si O Si O O O O Si O O Si Si Si O Si Si O O O O Hf Hf O Hf Hf O O O Hf Hf O O O O O O O O O O Hf O O O Hf Hf Hf O O O O O O Hf O Hf O O O O O O O O O Hf Hf Hf O O O Hf O O O Hf O O Hf Hf Hf O O Hf O O Hf O O Hf O Hf Yb Yb Yb O Yb Sr Yb O Sr Yb O O O O O O O O O", "tags": "1000101111101001001100001010101011101111000010000101110001101010001001101211121122121222121222211212211122211212112222212111111212112122221111221111111111111111111", "positions_angstrom": [[10.212, 0.106, 9.771], [2.773, 7.508, 6.053], [5.548, 6.995, 6.857], [3.584, 1.217, 7.798], [10.018, 6.465, 11.286], [3.217, 6.475, 8.563], [9.422, 5.23, 10.478], [2.346, 3.996, 11.967], [5.237, 10.465, 11.23], [6.804, 0.338, 11.375], [8.756, 2.234, 9.3], [2.497, 7.604, 7.652], [0.915, 3.297, 11.923], [8.548, 8.969, 5.895], [0.393, 4.509, 6.632], [0.846, 2.217, 10.661], [6.854, 7.806, 7.369], [10.115, 5.268, 8.994], [3.963, 10.336, 12.199], [8.079, 4.421, 18.31], [9.142, 8.653, 8.465], [6.147, 5.694, 6.095], [2.276, 0.732, 5.666], [8.913, 0.657, 7.432], [1.489, 7.606, 12.294], [10.33, 0.14, 5.288], [9.77, 10.428, 15.811], [8.212, 4.478, 7.339], [9.888, 1.545, 10.359], [4.796, 1.503, 5.516], [7.803, 5.207, 10.435], [2.027, 4.667, 6.585], [2.952, 6.848, 10.144], [8.1, 2.31, 14.762], [4.662, 2.532, 10.071], [0.05, 9.358, 8.886], [4.744, 2.491, 8.55], [6.306, 4.377, 16.334], [1.142, 0.162, 18.03], [7.268, 8.264, 14.45], [6.69, 4.342, 6.796], [7.545, 0.778, 5.172], [4.416, 7.71, 5.901], [2.776, 3.269, 6.176], [4.643, 0.427, 14.987], [5.593, 3.934, 7.938], [2.401, 5.958, 5.617], [9.656, 5.201, 7.447], [9.346, 6.672, 6.836], [9.21, 1.291, 11.783], [8.824, 0.057, 5.9], [0.068, 6.859, 12.776], [2.097, 8.08, 10.858], [3.12, 9.188, 11.394], [1.202, 10.078, 5.993], [2.55, 5.073, 8.073], [4.798, 6.534, 8.217], [0.976, 8.436, 9.798], [7.558, 9.636, 12.184], [6.364, 1.635, 5.929], [3.103, 1.155, 12.481], [6.475, 1.238, 7.511], [6.882, 5.437, 11.819], [3.366, 1.736, 6.282], [7.773, 1.135, 8.494], [0.888, 9.844, 7.583], [7.819, 8.204, 12.958], [8.456, 7.984, 7.161], [6.737, 3.186, 5.684], [5.357, 4.97, 11.741], [7.224, 0.302, 9.76], [1.851, 8.677, 5.4], [4.481, 8.876, 19.689], [4.527, 2.198, 23.402], [7.921, 1.998, 17.721], [8.043, 3.071, 19.753], [2.56, 5.786, 18.313], [2.776, 1.05, 23.827], [9.454, 7.987, 13.166], [9.855, 2.052, 19.512], [2.774, 10.116, 22.299], [6.279, 10.114, 22.298], [2.727, 4.668, 20.154], [4.526, 3.451, 21.821], [8.439, 7.025, 18.709], [6.279, 8.742, 23.768], [9.777, 8.741, 23.779], [8.038, 8.703, 21.816], [6.245, 2.167, 19.82], [2.774, 6.303, 23.828], [6.243, 4.669, 20.165], [4.527, 0.727, 22.012], [9.774, 4.861, 22.304], [8.026, 5.979, 22.008], [6.278, 1.05, 23.826], [2.718, 5.336, 16.338], [7.91, 8.744, 19.588], [4.526, 7.449, 23.399], [9.809, 5.643, 18.316], [1.018, 8.703, 21.816], [8.029, 3.453, 21.819], [9.697, 9.624, 20.076], [4.05, 4.334, 14.162], [5.93, 0.132, 15.954], [1.026, 0.73, 22.01], [2.773, 4.862, 22.306], [4.525, 5.976, 22.013], [2.93, 1.082, 17.576], [10.213, 2.522, 16.506], [6.278, 3.491, 23.774], [4.315, 10.208, 18.216], [8.029, 0.73, 22.007], [3.184, 7.542, 19.022], [0.783, 6.988, 18.455], [1.025, 3.452, 21.823], [2.772, 8.742, 23.767], [6.276, 6.301, 23.826], [8.029, 2.197, 23.401], [6.276, 4.863, 22.303], [4.538, 3.349, 19.615], [4.528, 8.702, 21.816], [3.231, 0.133, 15.76], [2.788, 9.905, 20.292], [8.44, 2.75, 12.925], [6.748, 1.803, 12.149], [1.006, 4.359, 18.159], [9.82, 4.618, 20.178], [8.028, 7.449, 23.399], [6.035, 7.698, 19.093], [9.772, 3.489, 23.777], [9.788, 0.905, 17.543], [8.152, 3.53, 16.341], [1.023, 7.45, 23.4], [4.683, 2.307, 17.701], [9.773, 6.297, 23.828], [9.777, 10.111, 22.301], [9.776, 1.046, 23.828], [1.024, 5.978, 22.012], [4.28, 3.751, 15.998], [0.345, 2.851, 13.422], [0.564, 5.782, 13.841], [1.02, 3.193, 19.79], [2.776, 3.492, 23.778], [1.026, 2.196, 23.405], [4.405, 2.973, 12.477], [6.181, 0.74, 18.172], [7.807, 9.759, 15.681], [9.547, 5.088, 16.348], [0.932, 4.24, 15.547], [3.438, 6.092, 12.863], [6.402, 5.779, 18.352], [2.726, 2.193, 19.403], [1.192, 0.799, 14.462], [1.142, 8.891, 19.505], [7.989, 9.86, 17.865], [4.436, 4.844, 18.198], [7.655, 4.559, 12.951], [4.565, 9.895, 13.678], [9.922, 3.993, 11.431], [4.763, 2.008, 14.608], [6.322, 9.985, 20.152], [2.468, 2.635, 16.232], [7.054, 7.036, 12.126]]}, "structure_after_r2SCAN": {"cell_angstrom": [10.5, 10.5, 29.0], "elements": "O Si Si O O Si Si O O Si O O Si O O O O O Si O O O O O O O O O Si O O Si O O O Si Si O O O Si O O O Si O O Si O O Si Si Si O Si O O O O Si O O Si Si Si O Si Si O O O O Hf Hf O Hf Hf O O O Hf Hf O O O O O O O O O O Hf O O O Hf Hf Hf O O O O O O Hf O Hf O O O O O O O O O Hf Hf Hf O O O Hf O O O Hf O O Hf Hf Hf O O Hf O O Hf O O Hf O Hf Yb Yb Yb O Yb Sr Yb O Sr Yb O O O O O O O O O", "tags": "1000101111101001001100001010101011101111000010000101110001101010001001101211121122121222121222211212211122211212112222212111111212112122221111221111111111111111111", "positions_angstrom": [[10.299, 0.106, 9.801], [2.773, 7.508, 6.053], [5.548, 6.995, 6.857], [3.584, 1.217, 7.798], [9.846, 6.56, 11.19], [3.217, 6.475, 8.563], [9.294, 5.295, 10.407], [2.183, 4.182, 11.857], [5.139, 10.362, 10.983], [6.674, 0.264, 11.23], [8.72, 2.211, 9.328], [2.497, 7.604, 7.652], [0.775, 3.443, 11.849], [8.548, 8.969, 5.895], [0.393, 4.509, 6.632], [0.765, 2.361, 10.582], [6.854, 7.806, 7.369], [10.115, 5.268, 8.994], [3.798, 10.415, 11.893], [7.759, 4.554, 17.885], [9.142, 8.653, 8.465], [6.147, 5.694, 6.095], [2.276, 0.732, 5.666], [8.913, 0.657, 7.432], [1.351, 7.679, 12.217], [10.33, 0.14, 5.288], [9.498, 10.508, 15.547], [8.212, 4.478, 7.339], [9.889, 1.538, 10.36], [4.796, 1.503, 5.516], [7.681, 5.296, 10.266], [2.027, 4.667, 6.585], [2.913, 6.827, 10.133], [7.8, 2.181, 14.491], [4.602, 2.557, 10.038], [0.05, 9.358, 8.886], [4.705, 2.524, 8.523], [6.012, 4.441, 15.99], [0.799, 0.312, 17.665], [7.075, 8.334, 14.385], [6.69, 4.342, 6.796], [7.545, 0.778, 5.172], [4.416, 7.71, 5.901], [2.776, 3.269, 6.176], [4.264, 0.534, 14.677], [5.593, 3.934, 7.938], [2.401, 5.958, 5.617], [9.656, 5.201, 7.447], [9.346, 6.672, 6.836], [9.262, 1.268, 11.808], [8.824, 0.057, 5.9], [-0.082, 6.932, 12.671], [1.994, 8.047, 10.769], [2.931, 9.262, 11.141], [1.202, 10.078, 5.993], [2.55, 5.073, 8.073], [4.798, 6.534, 8.217], [0.876, 8.279, 9.685], [7.424, 9.68, 12.198], [6.364, 1.635, 5.929], [2.978, 1.264, 12.06], [6.475, 1.238, 7.511], [6.695, 5.484, 11.621], [3.366, 1.736, 6.282], [7.773, 1.135, 8.494], [0.888, 9.844, 7.583], [7.662, 8.192, 12.913], [8.456, 7.984, 7.161], [6.737, 3.186, 5.684], [5.166, 5.097, 11.447], [7.258, 0.188, 9.684], [1.851, 8.677, 5.4], [4.109, 9.004, 19.233], [4.154, 2.38, 22.911], [7.546, 2.112, 17.396], [7.641, 3.209, 19.316], [2.212, 5.952, 17.858], [2.403, 1.231, 23.335], [9.298, 8.041, 13.094], [9.492, 2.238, 19.139], [2.4, 10.297, 21.807], [5.906, 10.296, 21.806], [2.347, 4.867, 19.674], [4.153, 3.632, 21.329], [8.078, 7.162, 18.264], [5.906, 8.923, 23.276], [9.404, 8.922, 23.287], [7.664, 8.884, 21.324], [5.857, 2.327, 19.433], [2.401, 6.484, 23.336], [5.89, 4.832, 19.683], [4.154, 0.908, 21.52], [9.401, 5.042, 21.812], [7.653, 6.16, 21.516], [5.904, 1.231, 23.334], [2.438, 5.461, 15.895], [7.526, 8.887, 19.092], [4.153, 7.63, 22.908], [9.452, 5.807, 17.842], [0.645, 8.884, 21.324], [7.656, 3.634, 21.327], [9.314, 9.82, 19.522], [4.048, 4.503, 13.898], [5.535, 0.254, 15.643], [0.652, 0.911, 21.518], [2.4, 5.043, 21.814], [4.152, 6.158, 21.521], [2.564, 1.214, 17.235], [9.82, 2.602, 16.275], [5.905, 3.672, 23.282], [3.942, 10.344, 17.794], [7.655, 0.911, 21.516], [2.806, 7.696, 18.569], [0.432, 7.134, 17.96], [0.652, 3.633, 21.332], [2.399, 8.923, 23.276], [5.903, 6.482, 23.334], [7.655, 2.378, 22.909], [5.903, 5.044, 21.811], [4.185, 3.505, 19.182], [4.154, 8.883, 21.324], [2.835, 0.236, 15.397], [2.43, 10.06, 19.822], [8.246, 2.741, 12.717], [6.676, 1.764, 11.875], [0.659, 4.541, 17.661], [9.507, 4.833, 19.701], [7.655, 7.63, 22.907], [5.674, 7.841, 18.631], [9.399, 3.67, 23.285], [9.404, 0.938, 17.304], [7.857, 3.588, 16.012], [0.65, 7.631, 22.908], [4.337, 2.431, 17.324], [9.4, 6.478, 23.336], [9.403, 10.292, 21.809], [9.403, 1.227, 23.337], [0.651, 6.159, 21.52], [3.974, 3.877, 15.716], [0.227, 2.976, 13.335], [0.371, 5.81, 13.675], [0.636, 3.392, 19.32], [2.403, 3.673, 23.287], [0.652, 2.377, 22.914], [4.157, 3.138, 12.252], [5.805, 0.861, 17.794], [7.479, 10.185, 15.153], [9.169, 5.163, 15.912], [0.621, 4.24, 15.293], [3.422, 6.337, 12.878], [6.079, 5.928, 17.852], [2.351, 2.394, 18.976], [0.8, 0.746, 14.135], [0.792, 9.03, 19.048], [7.614, 10.037, 17.406], [4.089, 4.977, 17.745], [7.404, 4.518, 12.73], [4.296, 9.964, 13.397], [9.745, 4.054, 11.367], [4.4, 2.1, 14.264], [5.948, 10.125, 19.677], [2.165, 2.757, 15.898], [6.915, 7.058, 12.039]]}, "run_times": ["melt and quench of 2 cells with the learned potential PET-MAD, 64 runs (163 atoms): 2,283 to 5,986 s each on 4 vCPUs (AMD EPYC, Intel Xeon).", "r²SCAN relaxation in VASP, 127 runs (163 atoms): 1,312 to 5,011 s each on 16 vCPUs (AMD EPYC, Intel Xeon).", "HSE06 single point in VASP, 4 runs (163 atoms): 970 to 1,998 s each on 16 vCPUs (AMD EPYC)."]}